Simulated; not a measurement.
{"formula": "Y12Ni6Pb", "space_group": "Im-3", "property": "relaxed structure and formation energy", "method": {"name": "r²SCAN", "program": "dft", "known_error": "On alloys and other crystals with few anions or none in our tests, it missed measured formation enthalpies by 0.05 eV per atom and volumes by 1.5% on average. Its competing phases and elements may have used any of our builds. Put on one zero, their energies agreed within 0.13 meV per atom in nine of ten, but about one magnetic run in fifty ended in another state."}, "notes": ["A learned potential took the relaxation's first steps, and DFT finished it. No distortion of lower symmetry was looked for, except any that an order of spins or orbitals brings, so the crystal may be unstable against one.", "The values with spin–orbit coupling rest on a further run, with no atom moved and the spins started along c. All the others leave it out.", "The hull is built from a list of measured and predicted phases of these elements, in the same method. Most of those were relaxed by a learned potential and then loosely by DFT, which in a few left the potential's cell as it was.", "In our tests the cohesive energies of 22 transition metals missed by 0.4 eV per atom on average, and a compound carries its elements' errors in proportion.", "Without spin–orbit coupling, which lowers free atoms of Tl, Pb, Bi and Po, the cohesive energy is too high.", "The states at the Fermi level are averaged over about 0.1 eV.", "The formation energy is relative to hcp Y (ferromagnetic in r²SCAN, unlike the real metal; the moments lower that metal by about 40 meV per Y atom), ferromagnetic fcc Ni and fcc Pb.", "Our list of phases has no other structure of this formula, so none was compared."], "caution": "Some of these results are doubtful; see the notes after them.", "structure": {"cell": {"a": 9.753}, "sites": [["Y", "24g", 0, 0.1895, 0.3053], ["Ni", "12e", 0.1199, 0, 0.5], ["Pb", "2a", 0, 0, 0]], "relaxed_in": "r²SCAN", "before_relaxation": {"source": "a calculated one from the Materials Project", "space_group": "Im-3", "cell": {"a": 9.755}, "sites": [["Y", "24g", 0, 0.1894, 0.3053], ["Ni", "12e", 0.1196, 0, 0.5], ["Pb", "2a", 0, 0, 0]]}}, "values": {"formation_energy_eV_per_atom": -0.366, "energy_above_hull_meV_per_atom": 0, "cohesive_energy_eV_per_atom": 4.59, "band_gap_eV": 0.0, "states_at_fermi_level_per_eV_per_atom": 0.85, "unenhanced_sommerfeld_coefficient_mJ_per_K2_per_mol_of_atoms": 2.0, "density_g_per_cm3": 5.82, "volume_Å3_per_atom": 24.41, "magnetic_order": "ferromagnetic", "kind_of_order_is_decided_in_this_method": false, "net_moment_μB_per_formula_unit": 1.8, "formation_energy_with_spin_orbit_eV_per_atom": -0.367, "band_gap_with_spin_orbit_eV": 0.0, "states_at_fermi_level_with_spin_orbit_per_eV_per_atom": 0.84, "dimensions_of_bonding": 3, "is_polar": false, "nearest_neighbours_Å": {"Ni–Ni": 2.34, "Y–Ni": 2.66, "Y–Pb": 3.5}, "neighbours": {"Y": "3 Ni (1 at 2.66 and 2 at 2.90 Å), 1 Pb at 3.50 Å and 10 Y at 3.58 to 3.80 Å [1 more Ni at 3.53 Å]", "Ni": "1 Ni at 2.34 Å and 6 Y (2 at 2.66 and 4 at 2.90 Å)", "Pb": "12 Y at 3.50 Å [icosahedron]"}, "lowest_mixture_of_other_formulas": [{"formula": "Y12Ni5Pb", "space_group": "Immm", "share_of_atoms": 0.77, "formation_energy_eV_per_atom": -0.34, "structure_is_from": "Alexandria"}, {"formula": "YNi", "space_group": "Pnma", "share_of_atoms": 0.204, "formation_energy_eV_per_atom": -0.374, "structure_is_from": "the Materials Project"}, {"formula": "Y5Pb3", "space_group": "P6_3/mcm", "share_of_atoms": 0.026, "formation_energy_eV_per_atom": -0.743, "structure_is_from": "the Materials Project"}], "energy_above_that_mixture_meV_per_atom": -8}, "notes_on_the_results": {"notes": ["The relaxed crystal is itself among the listed phases, one from the Materials Project, and the Materials Project or the COD lists a sample in its space group.", "The magnetic order is undecided, since a rougher run with opposed spins, which are slight within the atomic spheres, ended near or below parallel spins and wasn't followed up. DFT often gives a metal weak moments that the real one lacks, so this one's may not be real."]}, "run_times": {"relaxation_and_ground_state": ["r²SCAN single point, 12 runs: from 6 s (19 atoms, 5×5×5 k-mesh, light settings) to 2.9 min (19 atoms, 5×5×5 k-mesh, spin-polarised, light settings) on 4 vCPUs, summing to 12 min.", "r²SCAN relaxation (19 atoms, 5×5×5 k-mesh, spin-polarised, 5 steps): 39 s on 16 vCPUs (Intel Xeon).", "r²SCAN single point with band energies (19 atoms, 6×6×6 k-mesh, bands at 35 k-points, spin-polarised): 88 s on 4 vCPUs (Intel Xeon 6975P-C).", "r²SCAN single point with density of states (19 atoms, 4×4×4 k-mesh, 8×8×8 k-mesh for the density of states, spin-polarised): 19 s on 16 vCPUs (Intel Xeon).", "r²SCAN+SOC single point with density of states (19 atoms, 4×4×4 k-mesh, 8×8×8 k-mesh for the density of states): 9.2 min on 16 vCPUs (AMD EPYC).", "Together these used 3.7 vCPU-hours."]}}